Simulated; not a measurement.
{"material": "amorphous SiO₂/largely crystalline HfO₂ with an oxide layer of 75% Yb and 25% Sr", "family": "dipole layers between amorphous silica and largely crystalline hafnia", "design": {"dopant": "Yb", "codopant": "Sr", "share": 25}, "added_cations_1e14_per_cm2": {"Sr": 1.81, "Yb": 5.44}, "method": "Learned potentials made this structure. NEP89 quenched the two films, and PET-MAD relaxed them, and then, with every mass set to 25 u, melted the middle of the stack at 5000 K, held it at 3200 K for 4.5 ps, cooled it to 1400 K in 9 ps and then to 100 K, and relaxed it. r²SCAN in VASP at 420 eV (PAW, Γ point, dipole correction) then relaxed it for up to 12 steps, towards 0.12 eV/Å. Atoms tagged 0 stayed where the potentials put them, and those tagged 2 moved as one body. A threshold shift is the vacuum step of a blank, which is the same stack with a layer of HfO₂, less this stack's. The learned potential is poor for open 4f shells, so it melted Lu in place of Yb, and only the DFT relaxation tells the two apart. There Yb is trivalent, with its 4f electrons held in the core, so their levels are left out of the gap. Our DFT code has no PAW file of Eu, Gd or Yb with 4f in the core, so VASP calculated these cells. The undoped ones are our DFT code's.", "check_against_measurements": "This method missed its check: for six elements, differences between mean shifts were 0.32 V off, where 0.25 was allowed and predicting no change gives 0.44. That supports a large change's direction, and not its size. The other quantities are unchecked. Measured with Sr alone, in other stacks: the most negative of five caps of unknown dose (Kirsch et al., Applied Physics Letters, 2008), whose shifts were 0.25 to 0.6 V in size (Sivasubramani et al., VLSI Symposium 2007). No measured shift was compared for Yb.", "limits": "There is no silicon channel, gate metal or fixed charge, and the layer was put at the interface by hand. The potentials have no explicit long-range electrostatics. PET-MAD's energies favour large dipoles more than r²SCAN's do, so it probably exaggerates differences between layers. The slab's free faces can set its gap. The melt's height is fixed by an assumed volume for each oxide, which the added thickness mostly repeats.", "note": "This is one small glass. Its step scatters from glass to glass by 0.6 to 1.2 V, depending on the layer, so only the mean of many is a prediction. A state's shares are of its weight inside VASP's PAW spheres, and another division would give other shares.", "zero_of_the_shifts": "The blank only adds HfO₂ to HfO₂, which should shift nothing, yet its vacuum step lies 0.26 ± 0.05 V from that of the stack with no layer, for an unknown cause. So the zero of these shifts is unsure by about that much, and those from the blank were mostly more negative than the measured ones.", "threshold_shift_of_all_cells_V": {"mean": -0.468, "standard_error": 0.078, "cells": 127, "mean_from_the_stack_with_no_layer": -0.205}, "r2SCAN": {"vacuum_step_hafnia_less_silica_eV": 0.091, "slab_gap_eV": 3.968, "highest_filled_state_shares": {"O": 0.92, "Si": 0.0, "Hf": 0.08, "Yb": 0.0, "Sr": 0.0}, "lowest_empty_state_shares": {"O": 0.5, "Si": 0.26, "Hf": 0.06, "Yb": 0.16, "Sr": 0.02}, "threshold_shift_V": -1.616, "largest_force_left_eV_per_angstrom": 0.231, "dopants": {"Sr": {"effective_coordination_number": 4.3, "oxygen_bond_angstrom": 2.482, "share_of_its_oxygens_on_Si": 0.88, "share_of_its_oxygens_on_Hf": 0.62}, "Yb": {"effective_coordination_number": 5.42, "oxygen_bond_angstrom": 2.227, "share_of_its_oxygens_on_Si": 0.46, "share_of_its_oxygens_on_Hf": 0.62}}, "Si_O_Si_bridges": 40, "oxygens_on_one_Si": 16, "O_O_bonds": 0}, "structure_from_the_learned_potentials": {"cell_angstrom": [10.5, 10.5, 29.0], "elements": "O Si Si O O O Si O O O O Si O Si Si O Si Si O O O Si Si O O O O O O O O O Si O O O Si Si O O O Si O O O O Si O Si O Si O O O O Si O O Si Si O O Si Si O O Si O Si O O O Hf O O Hf O O Hf O O O Hf Hf Hf O O Hf O O Hf O O Hf O O O Hf O O O O O O Hf Hf O O O O O O O O O O O Hf Hf O O O O O O Hf Hf O O Hf O O Hf Hf Hf O O O O Hf O Hf Hf Hf O Yb O Sr Sr Yb O Yb O O O Yb O O O O Yb Yb O", "tags": "1101111001111010111110111011011110010100000000110000011001111100100100001221221122211221221112221111111221112112122212211121221222112222211112211111111111111111111", "positions_angstrom": [[1.127, 2.372, 9.801], [1.666, 8.039, 9.338], [0.545, 3.571, 8.792], [7.316, 4.215, 14.592], [0.044, 4.682, 9.877], [4.946, 2.852, 14.083], [0.923, 2.869, 15.564], [4.433, 6.752, 5.205], [5.133, 9.379, 5.701], [9.549, 9.786, 10.651], [4.868, 5.497, 9.453], [10.041, 6.11, 10.401], [0.292, 0.915, 12.177], [8.955, 9.348, 6.842], [3.352, 9.935, 11.083], [5.259, 4.156, 5.261], [0.085, 6.967, 13.257], [7.254, 9.284, 13.914], [2.318, 2.465, 14.807], [5.998, 1.681, 10.158], [7.634, 2.917, 12.057], [8.358, 6.497, 8.095], [9.902, 9.954, 12.221], [1.385, 3.539, 16.965], [1.861, 3.226, 12.253], [4.256, 7.725, 7.642], [8.617, 6.438, 9.697], [9.848, 6.122, 12.006], [6.817, 6.023, 8.019], [0.309, 1.358, 15.903], [7.584, 9.204, 15.505], [8.554, 10.219, 13.148], [5.828, 0.237, 9.42], [9.848, 2.943, 7.818], [9.446, 10.3, 8.056], [1.655, 6.532, 13.466], [4.066, 5.213, 5.639], [1.468, 1.943, 11.402], [5.896, 3.523, 7.671], [5.955, 1.586, 5.746], [10.474, 4.151, 5.528], [6.244, 3.152, 6.126], [1.408, 8.662, 7.879], [2.59, 8.597, 5.638], [10.284, 9.016, 5.916], [8.441, 7.936, 7.416], [7.34, 2.563, 10.552], [8.56, 1.668, 9.87], [6.064, 0.06, 6.36], [7.864, 3.404, 5.939], [1.165, 8.214, 6.346], [2.559, 4.74, 5.192], [1.379, 4.453, 7.695], [7.239, 9.944, 9.514], [2.828, 0.953, 11.488], [1.242, 4.994, 6.143], [0.971, 6.608, 6.174], [2.625, 6.73, 9.334], [6.193, 3.122, 15.102], [8.736, 0.086, 9.504], [4.628, 9.962, 10.126], [7.069, 4.065, 9.879], [9.262, 3.897, 6.603], [3.867, 6.323, 8.432], [2.148, 9.207, 10.315], [5.434, 0.229, 7.859], [4.122, 8.143, 6.044], [0.362, 7.407, 9.985], [6.134, 4.733, 8.733], [9.126, 5.378, 7.245], [7.634, 10.082, 6.202], [3.843, 5.244, 7.238], [2.033, 0.011, 19.67], [5.505, 7.754, 21.992], [5.504, 10.477, 21.798], [7.252, 2.556, 17.851], [9.005, 7.753, 21.99], [7.257, 5.267, 23.753], [5.084, 5.883, 15.846], [7.109, 6.27, 16.284], [9.007, 10.476, 21.799], [0.254, 2.826, 23.803], [9.005, 3.974, 23.38], [7.316, 7.377, 18.085], [0.21, 7.648, 18.536], [3.754, 5.268, 23.753], [9.003, 2.503, 21.99], [1.939, 0.082, 16.277], [3.754, 8.076, 23.805], [7.254, 2.826, 23.808], [9.096, 10.405, 19.714], [3.483, 4.71, 15.871], [2.047, 1.24, 18.054], [9.006, 9.223, 23.382], [0.255, 8.075, 23.805], [0.256, 0.018, 23.756], [5.186, 6.304, 17.958], [8.892, 5.288, 15.916], [5.7, 3.719, 16.575], [5.968, 8.984, 18.141], [6.982, 6.537, 19.854], [8.743, 8.696, 18.674], [0.414, 6.567, 20.139], [0.254, 5.268, 23.753], [2.005, 3.973, 23.38], [3.611, 7.636, 18.168], [8.801, 3.706, 17.201], [0.233, 1.173, 20.112], [7.255, 0.016, 23.756], [3.77, 1.123, 20.193], [3.675, 4.085, 19.03], [9.006, 5.227, 21.796], [3.784, 9.271, 12.462], [2.006, 10.476, 21.798], [5.505, 5.228, 21.797], [5.505, 2.502, 21.993], [1.958, 6.513, 18.104], [5.505, 3.974, 23.38], [7.254, 6.638, 22.28], [9.342, 6.531, 17.474], [4.069, 7.663, 16.069], [5.646, 1.221, 18.037], [2.005, 2.502, 21.99], [7.221, 0.644, 20.194], [3.755, 2.826, 23.806], [3.754, 1.387, 22.281], [5.4, 5.129, 19.687], [7.255, 8.075, 23.807], [2.004, 5.227, 21.797], [2.005, 9.223, 23.381], [8.766, 1.22, 18.218], [3.754, 6.512, 20.117], [0.254, 6.638, 22.279], [5.506, 9.224, 23.382], [0.253, 1.387, 22.28], [2.004, 7.754, 21.989], [3.755, 0.017, 23.756], [2.36, 9.755, 14.545], [6.641, 3.656, 19.316], [1.961, 5.149, 19.708], [0.601, 3.86, 19.677], [7.254, 1.388, 22.282], [3.754, 6.638, 22.279], [5.369, 10.498, 19.626], [6.995, 1.798, 15.664], [3.043, 4.31, 13.793], [5.854, 10.258, 14.03], [8.874, 2.086, 13.901], [7.129, 5.687, 12.502], [3.264, 7.864, 13.973], [0.42, 9.244, 19.765], [3.536, 2.944, 17.207], [1.726, 9.016, 17.503], [4.604, 5.998, 13.851], [9.65, 6.552, 14.495], [5.996, 10.351, 16.308], [3.903, 0.708, 16.051], [0.083, 8.586, 12.81], [7.064, 7.944, 13.101], [3.644, 9.222, 19.387], [3.918, 0.734, 13.841], [0.047, 2.519, 18.307], [10.337, 3.833, 14.86]]}, "structure_after_r2SCAN": {"cell_angstrom": [10.5, 10.5, 29.0], "elements": "O Si Si O O O Si O O O O Si O Si Si O Si Si O O O Si Si O O O O O O O O O Si O O O Si Si O O O Si O O O O Si O Si O Si O O O O Si O O Si Si O O Si Si O O Si O Si O O O Hf O O Hf O O Hf O O O Hf Hf Hf O O Hf O O Hf O O Hf O O O Hf O O O O O O Hf Hf O O O O O O O O O O O Hf Hf O O O O O O Hf Hf O O Hf O O Hf Hf Hf O O O O Hf O Hf Hf Hf O Yb O Sr Sr Yb O Yb O O O Yb O O O O Yb Yb O", "tags": "1101111001111010111110111011011110010100000000110000011001111100100100001221221122211221221112221111111221112112122212211121221222112222211112211111111111111111111", "positions_angstrom": [[1.188, 2.404, 9.737], [1.654, 8.031, 9.338], [0.545, 3.571, 8.792], [7.292, 4.713, 14.343], [0.021, 4.678, 9.889], [4.93, 3.318, 13.859], [0.861, 3.459, 15.361], [4.433, 6.752, 5.205], [5.133, 9.379, 5.701], [9.583, 9.923, 10.662], [4.872, 5.513, 9.455], [10.01, 6.117, 10.395], [0.407, 1.084, 12.083], [8.955, 9.348, 6.842], [3.399, 9.952, 11.013], [5.259, 4.156, 5.261], [0.101, 7.162, 13.147], [7.32, 9.65, 13.854], [2.32, 2.985, 14.773], [5.93, 1.622, 10.152], [7.506, 2.804, 12.063], [8.358, 6.497, 8.095], [10.011, 10.159, 12.207], [1.256, 4.201, 16.743], [2.121, 3.284, 12.131], [4.256, 7.725, 7.642], [8.575, 6.421, 9.701], [9.823, 6.251, 11.988], [6.817, 6.023, 8.019], [0.225, 1.942, 15.659], [7.484, 9.553, 15.484], [8.739, 10.464, 13.208], [5.834, 0.179, 9.413], [9.848, 2.943, 7.818], [9.446, 10.3, 8.056], [1.653, 6.672, 13.3], [4.066, 5.213, 5.639], [1.596, 2.022, 11.318], [5.896, 3.523, 7.671], [5.955, 1.586, 5.746], [10.474, 4.151, 5.528], [6.244, 3.152, 6.126], [1.408, 8.662, 7.879], [2.59, 8.597, 5.638], [10.284, 9.016, 5.916], [8.441, 7.936, 7.416], [7.259, 2.533, 10.55], [8.482, 1.707, 9.79], [6.064, 0.06, 6.36], [7.864, 3.404, 5.939], [1.165, 8.214, 6.346], [2.559, 4.74, 5.192], [1.379, 4.453, 7.695], [7.262, 9.92, 9.502], [2.92, 1.004, 11.262], [1.242, 4.994, 6.143], [0.971, 6.608, 6.174], [2.614, 6.717, 9.321], [6.164, 3.649, 14.885], [8.733, 0.126, 9.495], [4.64, 9.819, 10.021], [7.023, 4.041, 9.884], [9.262, 3.897, 6.603], [3.867, 6.323, 8.432], [2.17, 9.139, 10.367], [5.434, 0.229, 7.859], [4.122, 8.143, 6.044], [0.312, 7.399, 9.887], [6.134, 4.733, 8.733], [9.126, 5.378, 7.245], [7.634, 10.082, 6.202], [3.843, 5.244, 7.238], [1.903, 0.745, 19.351], [5.349, 8.512, 21.636], [5.348, 11.235, 21.442], [7.098, 3.121, 17.721], [8.848, 8.511, 21.634], [7.1, 6.025, 23.397], [4.982, 6.432, 15.621], [6.99, 6.789, 16.01], [8.851, 11.234, 21.443], [0.098, 3.584, 23.447], [8.849, 4.732, 23.024], [7.217, 8.05, 17.731], [0.076, 8.338, 18.159], [3.598, 6.026, 23.397], [8.847, 3.261, 21.634], [1.904, 0.712, 15.91], [3.598, 8.834, 23.449], [7.098, 3.584, 23.452], [8.981, 11.064, 19.386], [3.406, 5.249, 15.639], [2.01, 1.872, 17.687], [8.85, 9.981, 23.026], [0.099, 8.833, 23.449], [0.1, 0.776, 23.4], [5.073, 6.999, 17.653], [8.744, 5.824, 15.726], [5.623, 4.294, 16.319], [5.846, 9.675, 17.922], [6.843, 7.263, 19.527], [8.61, 9.35, 18.388], [0.292, 7.316, 19.789], [0.098, 6.026, 23.397], [1.849, 4.731, 23.024], [3.463, 8.313, 17.865], [8.65, 4.281, 17.015], [0.092, 1.872, 19.78], [7.098, 0.774, 23.399], [3.626, 1.85, 19.86], [3.539, 4.825, 18.749], [8.85, 5.985, 21.44], [3.92, 9.466, 12.433], [1.85, 11.234, 21.442], [5.349, 5.986, 21.441], [5.349, 3.26, 21.637], [1.823, 7.187, 17.764], [5.349, 4.732, 23.024], [7.098, 7.396, 21.924], [9.177, 7.151, 17.222], [3.947, 8.227, 15.783], [5.406, 1.913, 17.727], [1.849, 3.26, 21.634], [7.066, 1.496, 19.781], [3.599, 3.584, 23.45], [3.598, 2.145, 21.925], [5.27, 5.867, 19.377], [7.099, 8.833, 23.451], [1.848, 5.985, 21.441], [1.849, 9.981, 23.025], [8.672, 1.809, 17.871], [3.605, 7.262, 19.769], [0.098, 7.396, 21.923], [5.35, 9.982, 23.026], [0.097, 2.145, 21.924], [1.848, 8.512, 21.633], [3.599, 0.775, 23.4], [2.222, 10.363, 14.157], [6.474, 4.372, 19.038], [1.805, 5.867, 19.377], [0.465, 4.566, 19.399], [7.098, 2.146, 21.926], [3.598, 7.396, 21.923], [5.202, 11.195, 19.325], [6.943, 2.34, 15.515], [3.07, 4.726, 13.6], [6.01, 10.722, 13.825], [8.88, 2.404, 13.894], [6.816, 6.177, 12.331], [2.956, 8.322, 13.903], [0.312, 9.977, 19.321], [3.449, 3.558, 17.047], [1.606, 9.615, 17.05], [4.549, 6.466, 13.627], [9.696, 7.049, 14.445], [5.945, 10.935, 16.104], [3.92, 1.051, 15.675], [0.243, 8.77, 12.688], [7.155, 8.336, 12.998], [3.468, 9.955, 19.018], [4.043, 1.112, 13.554], [-0.112, 3.216, 18.041], [10.277, 4.341, 14.574]]}, "run_times": ["melt and quench of 2 cells with the learned potential PET-MAD, 64 runs (163 atoms): 2,283 to 5,986 s each on 4 vCPUs (AMD EPYC, Intel Xeon).", "r²SCAN relaxation in VASP, 127 runs (163 atoms): 1,312 to 5,011 s each on 16 vCPUs (AMD EPYC, Intel Xeon).", "HSE06 single point in VASP, 4 runs (163 atoms): 970 to 1,998 s each on 16 vCPUs (AMD EPYC)."]}